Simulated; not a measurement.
{"formula": "CsTlSiTe2S", "space_group": "C2/m", "property": "Bader charges", "method": {"name": "r²SCAN+rVV10, with Bader's analysis of the density", "program": "our DFT code", "known_error": "In our tests on over 100 crystals, our DFT code's and VASP's mean charges of an element differed by 0.01 e in the median, and by about 0.3 e at most, in perchlorates, where our DFT code's match a calculation with all the electrons."}, "notes": ["A Bader charge is not an oxidation state: in a salt it's usually smaller, and in an alloy it also counts how the atoms share the space.", "Our own script averages the atoms' charges, and gives any maximum of the density on a bond between two like atoms of a non-metal or metalloid to those atoms.", "The values leave out spin–orbit coupling.", "The remaining notes are on the crystal's structure and ground state.", "The gap in r²SCAN+rVV10 is typically 20 to 30% too narrow, by our tests.", "With spin–orbit coupling a gap in r²SCAN+rVV10 is usually too narrow, so it needn't be nearer the real one than the gap without."], "structure": {"cell": {"a": 14.561, "b": 7.222, "c": 10.76, "beta": 130.42}, "sites": [["Cs", "4i", 0.2437, 0, 0.8602], ["Tl", "4i", 0.3962, 0, 0.6305], ["Si", "4i", 0.1075, 0, 0.176], ["Te", "4i", 0.1004, 0, 0.3984], ["Te", "4i", 0.3163, 0, 0.2781], ["S", "4g", 0, 0.2234, 0]], "relaxed_in": "r²SCAN+rVV10", "starting_structure": "a calculated one from the Open Quantum Materials Database"}, "values": {"mean_charges_e": {"Cs": 0.79, "Tl": 0.45, "Si": 1.71, "Te": -0.77, "S": -1.41}, "mean_basin_volumes_Å3": {"Cs": 39.7, "Tl": 34.5, "Si": 11.3, "Te": 48.4, "S": 33.1}}, "ground_state": {"method": "r²SCAN+rVV10", "program": "our DFT code", "energy_above_hull_meV_per_atom": 7, "magnetic_order": "none"}, "run_times": {"this_property": ["Our DFT code, r²SCAN+rVV10 single point with Bader charges (12 atoms, 96 k-points): 10 s on 16 vCPUs (Intel Xeon)."]}}